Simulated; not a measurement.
{"film": "amorphous In–W oxide (In:W = 14:1)", "defect": "one added H", "series": "Added H atoms in amorphous In–W oxide (In:W = 14:1), from site to site", "method": "Plane-wave PAW DFT in our DFT code, at the one k-point (¼, ¼, ¼) and at the film's own fixed lattice. r²SCAN found the structures, with the middle of a smooth cutoff at 330 eV in the searches and then at 540 eV. HSE06, DD-PBE0 and HISS are single points at those structures, at 510 eV. DD-PBE0 has 1/ε∞ = 0.24 of exact exchange, by the film's calculated ε∞, and HISS is a double range-separated hybrid. An even number of electrons was relaxed without spin, and then tested for a lower magnetic state in r²SCAN, but in the hybrids' single points only at saddles with a narrow gap, and where W has about a fifth or more of r²SCAN's highest filled level. \"HSE06, relaxed\" is no single point, but has each structure converged again in HSE06. At each charge DFT relaxed starting structures about the site, and for a full shell that stayed there a learned potential proposed more. The lowest form at the site was taken, which needn't be the lowest in the cell. Where hops were searched, it then settled, step by step, into any lower minimum that it reaches with its electrons kept, either over less than 0.2 eV or, if that minimum is no hop away, by a way no higher than its lowest hop. Values are for the settled form unless they say otherwise. No search was made for single electrons on one or two W ions, which r²SCAN may not hold. H was searched throughout one sphere, of radius 3.5 Å about an O, so its forms lie at different places. At +1 it's a hydroxyl. At −1 it was searched as H⁻ on metal, and separately as a hydroxyl beside two electrons that metals trap within 4.2 Å of the H, and a level takes the lower of those in each method unless it says otherwise. That second search mostly began by drawing two metals together as the O between them made way, or by making room for a lone pair on any Sn, Sb or Ge. It had no learned potential, hops or settling, so how fast its form arises is unknown, and charge 0 wasn't started from it. A hop moves an O or H by over 1.5 Å to another site, or changes what an H is bonded to. It keeps any trapped electrons at every minimum and saddle on its way, and in r²SCAN has a barrier back of at least 0.15 eV. Its barrier is r²SCAN's highest saddle over the start, with no zero-point energy or correction for images. Where it has several, those within 0.1 eV of that one were tested too, and some lower ones, as where its prefactor is large. Its rate adds the waiting time over any of them that lengthens the wait by a quarter or more in some method. An untested one may still be the slowest. A rate is along that one way, and counts no time in any minimum but the start. A hop's end may fall further. A single hop may be undone, so these aren't the activation energies of diffusion. Climbing-image nudged elastic bands (NEBs) ran towards the likeliest neighbouring minima. A saddle was sought at each hump, and any that converged was relaxed down both sides, until saddles, or NEBs with no hump, joined the two ends, or a few rounds had run. The lowest hops found are given, with each sort of end in turn. Rates are from harmonic transition-state theory with quantum modes and no thermal expansion, times Skodje and Truhlar's tunnelling factor for a parabolic barrier. A prefactor is one saddle's rate divided by exp(−barrier/kT), so it includes the zero-point energy, which the barrier leaves out. Every method's rate has r²SCAN's prefactor, in which any other mode within 15 cm⁻¹ of zero counts as 15. The modes are the whole cell's, at the lower cutoff. Structures and charges are r²SCAN's. A metal counts as bonded to O and to H within 2.65 and 2.45 Å for In and 2.55 and 2.25 Å for W. A bond to O is broken or made if it passes that by 0.15 Å on both sides. Coordinates are in Å from the O, the vacant site, the H or the middle of two H.", "film's_making": "The film is modelled by 6 cubic and periodic cells of 156 atoms, with no surface and no hydrogen of their own. They're fully oxidised (In at +3, W at +6), so no cation dopes them, and they have no carriers. A learned potential cooled each from a melt, at 30 K/ps from 1,900 to 700 K, at no pressure. Its cations began mixed at random, and cells so small can't show whether they would separate. 1 more of this film's cells was dropped for beginning to crystallise. r²SCAN relaxed the cells to zero pressure, though a cube keeps a shear stress, mostly of 1 to 2 GPa, and aged them: it put a vacancy (neutral, and +2) or a proton at each O, or a hydride beside each metal atom, relaxed, undid that and relaxed again, and kept forms that were over 0.04 eV lower with no O–O or metal–metal bond. A wider search can still find lower ones. A sputtered or ALD film isn't made so, and its structure may differ.", "known_errors": "A random sample of defects was repeated, across some tens of amorphous oxides of In or Sn with various other cations. At the same structures, 55 r²SCAN barriers differed in VASP by 0.04 eV (root mean square; 5% of their mean). Against the RPA at the same structures, 227 barriers differed by 14% of their mean in r²SCAN, 8% in HSE06, 7% in DD-PBE0 and 18% in HISS (root mean squares). On average r²SCAN's were 7% lower, and HISS's 7% higher. The following tests are of the same methods in amorphous In–Ga–Zn oxides, and not in this film. At 34 sites r²SCAN's search was repeated with twice the effort and another seed. Of their 50 lowest barriers, 37 stayed within 0.05 eV. The rest moved by a median of 24%, and three several-fold, mostly as the defect began in another form. At the full cutoff and with opposite finite differences, 12 hops' r²SCAN prefactors moved by 0.08 of a decade (root mean square; 20%), but the harmonic approximation itself wasn't tested. Converged again in cells eight times as large, in r²SCAN at the lower cutoff, 61 barriers moved by 0.10 eV (root mean square; 12% of their mean), and most where the defect rearranges the film widely. Nine more had saddles whose filled level lay over r²SCAN's conduction edge or within 0.3 eV of it, and at least four of those ionised. Even with their electrons kept at the defect, the nine fell by 25% on average (17% in HSE06 at those structures), and two by over 75%. ", "lab_check": "Nothing that this method gives for defects in this film has been checked against measurements. Against six measured amorphous oxides with Sn or Mg, HSE06's gaps were on average 31% too narrow, and HISS's and DD-PBE0's 12 and 15% off (root mean squares). What follows is of the same method in oxides of In, Ga and Zn alone. We found no measurement of single hops in a film, or of H⁻'s, so only H⁺'s long-range diffusion was tested. For H⁺ in crystalline In₂O₃, HSE06's diffusivity at 450 °C was 6 times the measured one, within our bar of 30 times, but its activation energy was 44% (0.21 eV) too high, which misses our bar of 25%. In amorphous InGaZnO₄, HSE06's diffusivity (a geometric mean of eight cells) was off from four measured ones by a factor of 12 (from the logarithms' root mean square), within the bar of 30, being about 12 times too low at 100 °C and 19 times too high at 400. Its activation energy was 54% (0.44 eV) over the slope through those four, which misses the bar of 25%, and the other methods' were 46 to 68% over. The search was widened after the first comparison, in which HSE06 had a factor of 14 and 61%. The four are from one study, by way of a later paper's figure, of films rich in H whose ratio we took to be 1:1:1, and don't lie on one line: deuterium's slope up to 200 °C is 0.89 eV, and H's from 300 °C is 1.29. In crystalline ZnO, where we set no bar as measured slopes disagree, HSE06's diffusivity at 300 °C was about 85 times two measured ones, which traps may lower. Models of films' anneals and transistors' drift that were built on like calculations have missed their tests against measurements.", "cell": {"atoms": "In56 W4 O96", "side_Å": 12.72, "film's_density_g/cm³": 7.04}, "site": "cell 1, site 95, an O that was chosen at random, apart from its cell's others", "charges": [{"charge": "+1", "start": {"hydrogen_is": "a hydroxyl", "hydrogen": [{"nearest_O_Å": 0.969, "next_O_Å": 2.36, "between_those_O_Å": 2.8, "nearest_O's_metals": "In at 2.23 Å (6 O), In at 2.23 Å (6 O), In at 2.31 Å (6 O)", "Bader_charge_e": 0.56}]}, "search": "18 relaxations at neighbouring places, 37 NEBs and 46 saddles", "hops": [{"hop": "the proton moves to another O", "saddles_on_the_way": 1, "H_moves_Å": [1.31], "film's_change": {"furthest_move": "O by 0.67 Å", "move_over_0.5_Å": "1 O"}, "saddle": {"its_unstable_mode_moves_most": "H", "hydrogen": [{"nearest_O_Å": 1.22, "next_O_Å": 1.25, "between_those_O_Å": 2.42, "nearest_O's_metals": "In at 2.18 Å (6 O), In at 2.21 Å (6 O), In at 2.27 Å (6 O)", "Bader_charge_e": 0.58}], "atoms_within_3.5_Å_of_the_moving_H_xyz": "H 0.00 0.00 0.00; O 0.57 0.99 0.44; O -0.09 -1.21 -0.30; In 1.87 -0.76 0.80; O 2.46 -0.29 -1.21; In 0.89 -1.13 -2.40; In -2.75 0.09 0.78; In 1.92 1.74 -1.22; O 0.48 1.05 -2.76; O -2.09 2.04 0.75; In -0.82 -2.50 1.48; In -0.25 2.21 2.05; O 0.91 -1.62 2.49; O -2.85 -0.31 -1.21; O -2.03 -0.98 2.33; In -1.76 0.76 -2.68", "imaginary_wavenumber_cm⁻¹": 1137}, "end": {"hydrogen_is": "a hydroxyl", "hydrogen": [{"nearest_O_Å": 0.982, "next_O_Å": 1.92, "between_those_O_Å": 2.7, "nearest_O's_metals": "In at 2.36 Å (6 O), In at 2.36 Å (6 O), In at 2.38 Å (6 O), In at 2.62 Å (7 O)", "Bader_charge_e": 0.57}]}, "end_over_the_start_eV": {"r²SCAN": 0.03, "HSE06": 0.01, "DD-PBE0": 0.01, "HISS": -0.01, "HSE06, relaxed": 0.02}, "barrier_eV": {"r²SCAN": 0.31, "HSE06": 0.3, "DD-PBE0": 0.31, "HISS": 0.35, "HSE06, relaxed": 0.31}, "barrier's_range_across_methods": {"eV": 0.05, "percent_of_their_mean": 16}, "repeats": [{"method": "Exact exchange with RPA correlation in our DFT code, on r²SCAN's orbitals, with a screening cutoff of 200 eV and at the same k-point and structures. The program warns of so coarse a mesh, but in one InGaZnO₄ cell a 2×2×2 one moved a level and two barriers by under 0.01 eV (about 1% of a barrier).", "barrier_eV": 0.37}], "zero-point_change_eV": -0.12, "rates": {"100 °C": {"prefactor_THz": 470.0, "log10_of_the_rate_per_second": {"r²SCAN": 10.5, "HSE06": 10.6, "DD-PBE0": 10.5, "HISS": 9.9, "HSE06, relaxed": 10.5}, "range_in_decades": 0.7, "H's_rate_over_D's": 5.6}, "250 °C": {"prefactor_THz": 110.0, "log10_of_the_rate_per_second": {"r²SCAN": 11.1, "HSE06": 11.1, "DD-PBE0": 11.1, "HISS": 10.7, "HSE06, relaxed": 11.1}, "range_in_decades": 0.5, "H's_rate_over_D's": 3.3}, "400 °C": {"prefactor_THz": 57.0, "log10_of_the_rate_per_second": {"r²SCAN": 11.4, "HSE06": 11.5, "DD-PBE0": 11.5, "HISS": 11.1, "HSE06, relaxed": 11.4}, "range_in_decades": 0.4, "H's_rate_over_D's": 2.6}}}, {"hop": "the proton moves to another O", "saddles_on_the_way": 2, "at_the_highest": "H turns on its O", "H_moves_Å": [3.39], "film's_change": {"furthest_move": "O by 0.63 Å", "move_over_0.5_Å": "1 O"}, "saddle": {"its_unstable_mode_moves_most": "H", "hydrogen": [{"nearest_O_Å": 0.963, "next_O_Å": 2.34, "between_those_O_Å": 3.08, "nearest_O's_metals": "In at 2.21 Å (6 O), In at 2.32 Å (6 O), In at 2.33 Å (6 O)", "Bader_charge_e": 0.53}], "atoms_within_3.5_Å_of_the_moving_H_xyz": "H 0.00 0.00 0.00; O -0.75 0.03 -0.60; O 2.24 -0.60 -0.29; O 1.05 2.08 0.27; In 1.79 0.45 1.47; In 0.19 1.90 -1.60; In -1.45 -2.02 -0.14; O -0.26 -2.50 1.44; In -2.78 1.04 -0.02; O -2.81 -0.99 1.19; O -1.55 2.76 -0.61; O -1.39 -2.14 -2.18; In -0.58 2.98 1.45; O -2.19 1.59 2.02; O 1.17 -0.70 3.12", "imaginary_wavenumber_cm⁻¹": 343}, "end": {"hydrogen_is": "a hydroxyl", "hydrogen": [{"nearest_O_Å": 0.985, "next_O_Å": 1.85, "between_those_O_Å": 2.75, "nearest_O's_metals": "In at 2.16 Å (5 O), In at 2.28 Å (6 O), In at 2.64 Å (6 O)", "Bader_charge_e": 0.58}]}, "end_over_the_start_eV": {"r²SCAN": 0.62, "HSE06": 0.52, "DD-PBE0": 0.53, "HISS": 0.47, "HSE06, relaxed": 0.52}, "barrier_eV": {"r²SCAN": 0.8, "HSE06": 0.76, "DD-PBE0": 0.76, "HISS": 0.72, "HSE06, relaxed": 0.76}, "barrier's_range_across_methods": {"eV": 0.08, "percent_of_their_mean": 11}, "zero-point_change_eV": -0.02, "rates": {"100 °C": {"prefactor_THz": 7.0, "log10_of_the_rate_per_second": {"r²SCAN": 2.0, "HSE06": 2.6, "DD-PBE0": 2.6, "HISS": 3.1, "HSE06, relaxed": 2.6}, "range_in_decades": 1.1, "H's_rate_over_D's": 1.5}, "250 °C": {"prefactor_THz": 6.8, "log10_of_the_rate_per_second": {"r²SCAN": 5.1, "HSE06": 5.6, "DD-PBE0": 5.5, "HISS": 5.9, "HSE06, relaxed": 5.5}, "range_in_decades": 0.8, "H's_rate_over_D's": 1.4}, "400 °C": {"prefactor_THz": 6.7, "log10_of_the_rate_per_second": {"r²SCAN": 6.8, "HSE06": 7.2, "DD-PBE0": 7.1, "HISS": 7.4, "HSE06, relaxed": 7.1}, "range_in_decades": 0.6, "H's_rate_over_D's": 1.4}}}, {"hop": "the proton moves to another O", "saddles_on_the_way": 1, "H_moves_Å": [1.01], "film's_change": {"furthest_move": "In by 0.68 Å", "move_over_0.5_Å": "1 In and 1 O", "bonds_broken": "2 In–O", "bonds_made": "2 In–O"}, "saddle": {"its_unstable_mode_moves_most": "H", "hydrogen": [{"nearest_O_Å": 1.209, "next_O_Å": 1.24, "between_those_O_Å": 2.4, "nearest_O's_metals": "In at 2.15 Å (6 O), In at 2.15 Å (6 O), In at 2.29 Å (6 O)", "Bader_charge_e": 0.6}], "atoms_within_3.5_Å_of_the_moving_H_xyz": "H 0.00 0.00 0.00; O 0.47 0.10 1.11; O 0.01 0.01 -1.24; In 2.01 0.90 -0.39; O 2.36 -1.16 -0.58; In 1.55 -1.74 1.36; In 0.75 -2.02 -1.73; In -1.96 -0.16 -1.95; O -0.01 -2.80 0.25; O -2.24 1.16 1.38; O 1.10 2.69 -0.37; In -0.39 1.33 2.65; In -1.64 2.74 -0.07; O -2.95 -1.29 -0.47; In -2.86 -0.78 1.49; O -2.20 1.90 -1.82", "imaginary_wavenumber_cm⁻¹": 945}, "end": {"hydrogen_is": "a hydroxyl", "hydrogen": [{"nearest_O_Å": 1.003, "next_O_Å": 1.67, "between_those_O_Å": 2.59, "nearest_O's_metals": "In at 2.13 Å (5 O), In at 2.25 Å (6 O), In at 2.47 Å (6 O)", "Bader_charge_e": 0.6}]}, "end_over_the_start_eV": {"r²SCAN": 0.74, "HSE06": 0.66, "DD-PBE0": 0.67, "HISS": 0.61, "HSE06, relaxed": 0.67}, "barrier_eV": {"r²SCAN": 0.89, "HSE06": 0.86, "DD-PBE0": 0.87, "HISS": 0.87, "HSE06, relaxed": 0.86}, "barrier's_range_across_methods": {"eV": 0.03, "percent_of_their_mean": 4}, "zero-point_change_eV": -0.1, "rates": {"100 °C": {"prefactor_THz": 43.0, "log10_of_the_rate_per_second": {"r²SCAN": 1.6, "HSE06": 2.0, "DD-PBE0": 1.8, "HISS": 1.8, "HSE06, relaxed": 2.0}, "range_in_decades": 0.4, "H's_rate_over_D's": 4.0}, "250 °C": {"prefactor_THz": 15.0, "log10_of_the_rate_per_second": {"r²SCAN": 4.6, "HSE06": 4.9, "DD-PBE0": 4.8, "HISS": 4.8, "HSE06, relaxed": 4.8}, "range_in_decades": 0.3, "H's_rate_over_D's": 2.9}, "400 °C": {"prefactor_THz": 8.5, "log10_of_the_rate_per_second": {"r²SCAN": 6.2, "HSE06": 6.5, "DD-PBE0": 6.4, "HISS": 6.4, "HSE06, relaxed": 6.5}, "range_in_decades": 0.2, "H's_rate_over_D's": 2.3}}}]}, {"charge": "−1", "start": {"hydrogen_is": "H on metal", "hydrogen": [{"nearest_O_Å": 2.295, "its_metals": "In at 1.85 Å (5 O), In at 2.00 Å (5 O), In at 2.44 Å (6 O)", "Bader_charge_e": -0.48}]}, "search": "22 relaxations at neighbouring places, 12 NEBs and 18 saddles", "ionising": "It can give electrons to the conduction band, as it becomes a hydroxyl. In r²SCAN the lowest such way found has its top 0.82 eV over the start. That is only an upper bound, and has no rate, since the band lies well over its true edge at this k-point.", "hops": [{"hop": "H moves among the metals", "saddles_on_the_way": 2, "H_moves_Å": [3.9], "film's_change": {"furthest_move": "O by 1.41 Å", "move_over_0.5_Å": "1 O", "bonds_broken": "4 In–O", "bonds_made": "1 In–O"}, "saddle": {"its_unstable_mode_moves_most": "H", "hydrogen": [{"nearest_O_Å": 2.453, "its_metals": "In at 1.77 Å (5 O), In at 1.79 Å (5 O)", "Bader_charge_e": -0.43}], "atoms_within_3.5_Å_of_the_moving_H_xyz": "H 0.00 0.00 0.00; In 1.35 0.63 -0.95; In -1.49 -0.60 0.80; O 2.30 -0.63 0.56; O -2.06 1.25 -0.66; O -0.26 -0.17 2.50; O 0.35 -0.28 -2.58; O -1.91 -1.53 -0.97; O 1.80 1.89 0.81; In 1.79 0.39 2.33; In -2.10 -0.07 -2.49; In 2.10 -2.58 0.26; O 0.94 2.49 -2.04; In -1.08 2.87 -1.60; O 0.72 -3.17 -1.30", "imaginary_wavenumber_cm⁻¹": 222}, "end": {"hydrogen_is": "H on metal", "hydrogen": [{"nearest_O_Å": 2.319, "its_metals": "In at 1.86 Å (5 O), In at 1.90 Å (4 O)", "Bader_charge_e": -0.45}]}, "end_over_the_start_eV": {"r²SCAN": 0.22, "HSE06": 0.14, "DD-PBE0": 0.15, "HISS": 0.06, "HSE06, relaxed": 0.13}, "barrier_eV": {"r²SCAN": 0.4, "HSE06": 0.32, "DD-PBE0": 0.33, "HISS": 0.21, "HSE06, relaxed": 0.27}, "barrier's_range_across_methods": {"eV": 0.19, "percent_of_their_mean": 62}, "repeats": [{"method": "Exact exchange with RPA correlation in our DFT code, on r²SCAN's orbitals, with a screening cutoff of 200 eV and at the same k-point and structures. The program warns of so coarse a mesh, but in one InGaZnO₄ cell a 2×2×2 one moved a level and two barriers by under 0.01 eV (about 1% of a barrier).", "barrier_eV": 0.38}], "zero-point_change_eV": 0.03, "other_saddles_that_slow_it": [{"over_r²SCAN's_highest_eV": {"r²SCAN": -0.07, "HSE06": 0.05, "DD-PBE0": 0.04, "HISS": 0.22}, "imaginary_wavenumber_cm⁻¹": 95, "zero-point_change_eV": -0.03, "prefactor_THz": {"100 °C": 4.6, "250 °C": 4.1, "400 °C": 3.9}}], "rates": {"100 °C": {"prefactor_THz": 1.9, "log10_of_the_rate_per_second": {"r²SCAN": 6.8, "HSE06": 7.5, "DD-PBE0": 7.5, "HISS": 6.8, "HSE06, relaxed": 8.1}, "range_in_decades": 1.3, "H's_rate_over_D's": 1.1}, "250 °C": {"prefactor_THz": 2.5, "log10_of_the_rate_per_second": {"r²SCAN": 8.5, "HSE06": 8.8, "DD-PBE0": 8.8, "HISS": 8.5, "HSE06, relaxed": 9.3}, "range_in_decades": 0.9, "H's_rate_over_D's": 1.1}, "400 °C": {"prefactor_THz": 2.8, "log10_of_the_rate_per_second": {"r²SCAN": 9.3, "HSE06": 9.6, "DD-PBE0": 9.6, "HISS": 9.4, "HSE06, relaxed": 10.0}, "range_in_decades": 0.6, "H's_rate_over_D's": 1.1}}, "notes": ["Its rates, and H's over D's (in r²SCAN), count the other saddle given too, while the barrier and the prefactor beside them are those of r²SCAN's highest alone. A height over it is from single points at both saddles, as the search left them, with spin tested only at a narrow gap. Relaxed HSE06 takes HSE06's."]}, {"hop": "H moves among the metals", "saddles_on_the_way": 2, "H_moves_Å": [3.65], "film's_change": {"furthest_move": "O by 1.94 Å", "move_over_0.5_Å": "2 O", "bonds_broken": "2 In–O", "bonds_made": "3 In–O"}, "saddle": {"its_unstable_mode_moves_most": "H", "hydrogen": [{"nearest_O_Å": 2.151, "its_metals": "In at 1.82 Å (6 O), In at 2.03 Å (5 O)", "Bader_charge_e": -0.38}], "atoms_within_3.5_Å_of_the_moving_H_xyz": "H 0.00 0.00 0.00; In -1.51 0.59 -0.83; In 1.74 -0.73 -0.75; O -1.58 -0.03 1.46; O 0.39 0.14 -2.23; O 0.89 -1.99 0.85; O 2.00 1.32 -0.44; In -1.36 -2.07 0.89; O -2.56 -1.42 -0.79; O -0.85 2.50 -1.66; In 1.91 2.14 1.40; O 1.49 0.42 2.84; In -0.70 1.03 3.10; In 1.25 2.27 -2.18", "imaginary_wavenumber_cm⁻¹": 173}, "end": {"hydrogen_is": "H on metal", "hydrogen": [{"nearest_O_Å": 2.603, "its_metals": "In at 1.84 Å (4 O), In at 1.90 Å (5 O)", "Bader_charge_e": -0.45}]}, "end_over_the_start_eV": {"r²SCAN": -0.33, "HSE06": -0.25, "DD-PBE0": -0.26, "HISS": -0.2, "HSE06, relaxed": -0.25}, "barrier_eV": {"r²SCAN": 1.22, "HSE06": 1.17, "DD-PBE0": 1.17, "HISS": 1.22, "HSE06, relaxed": 1.15}, "barrier's_range_across_methods": {"eV": 0.07, "percent_of_their_mean": 6}, "zero-point_change_eV": 0.0, "rates": {"100 °C": {"prefactor_THz": 7.4, "log10_of_the_rate_per_second": {"r²SCAN": -3.6, "HSE06": -2.9, "DD-PBE0": -2.9, "HISS": -3.6, "HSE06, relaxed": -2.7}, "range_in_decades": 0.9, "H's_rate_over_D's": 1.3}, "250 °C": {"prefactor_THz": 7.5, "log10_of_the_rate_per_second": {"r²SCAN": 1.1, "HSE06": 1.6, "DD-PBE0": 1.6, "HISS": 1.1, "HSE06, relaxed": 1.7}, "range_in_decades": 0.7, "H's_rate_over_D's": 1.2}, "400 °C": {"prefactor_THz": 7.5, "log10_of_the_rate_per_second": {"r²SCAN": 3.7, "HSE06": 4.1, "DD-PBE0": 4.1, "HISS": 3.8, "HSE06, relaxed": 4.2}, "range_in_decades": 0.5, "H's_rate_over_D's": 1.2}}}]}], "note_on_the_runs": "A run of rough relaxations has up to four, with the time of all and the steps of the longest.", "run_times": ["rough r²SCAN relaxations of a search, in our DFT code, 11 runs (157 atoms): 184 to 962 s each on 4 vCPUs (AMD EPYC, Intel Xeon).", "rough r²SCAN bands, with their saddles and descents, in our DFT code, 49 runs (157 atoms): 176 to 9,882 s each on 4 vCPUs (AMD EPYC, Intel Xeon).", "r²SCAN saddle search and single point, in our DFT code, 6 runs (157 atoms): 326 to 2,128 s each on 8 vCPUs (AMD EPYC, Intel Xeon).", "single points in HSE06, DD-PBE0, HISS, with the search for lower states, in our DFT code, 10 runs (157 atoms): 41 to 65 s each on one H100.", "HSE06 saddle search and single point, in our DFT code, 5 runs (157 atoms): 30 to 46 s each on one H100.", "r²SCAN relaxation and single point, in our DFT code, 5 runs (157 atoms): 295 to 658 s each on 8 vCPUs (AMD EPYC, Intel Xeon).", "HSE06 relaxation and single point, in our DFT code, 5 runs (157 atoms): 23 to 35 s each on one H100.", "the whole cell's rough r²SCAN force constants, by finite differences, in our DFT code, 8 runs (157 atoms): 161 to 210 s each on one H100.", "single point with r²SCAN, then the RPA, in our DFT code, 4 runs (157 atoms): 88 to 92 s each on one H100.", "single points in r²SCAN, HSE06, DD-PBE0, HISS, with the search for lower states, in our DFT code, 2 runs (157 atoms): 46 to 93 s each on one H100."]}